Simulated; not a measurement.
{"formula": "Ca2CuZn2As3", "space_group": "P6_3/mmc", "property": "lattice thermal conductivity", "of": {"temperature_K": 300}, "method": {"name": "the phonons' Boltzmann equation with three-phonon, four-phonon and isotope scattering, and wave-like tunnelling between branches, on forces from r²SCAN", "program": "The DFT code, phono3py 4.13 and FourPhonon 1.3, with our own scripts for the force constants", "known_error": "In our test of r²SCAN near 300 K on 44 crystals that are bonded in three dimensions, it lay typically 13% above single crystals' measured values and 50% above polycrystals', and one in ten was off by a factor of 2."}, "notes": ["The crystal is taken as perfectly ordered, and any mixing of its elements on one kind of site, as in a solid solution, would usually lower the conductivity, and greatly if their masses differ widely.", "The conductivity is a mean over directions, for the perfect lattice as it is at 0 K, whether or not that survives to this temperature.", "The force constants were fitted to the forces in 54 randomly displaced supercells, with Born charges found by perturbation theory with r²SCAN.", "The strongest bonds set the cubic forces' share, which says little of a loosely held atom.", "The carriers' medians are weighted by the heat that each mode carries, and that of the free path needn't be the product of the other two. These medians follow whichever modes still carry the heat, so more scattering can raise them.", "The carriers' speed along a direction is only its part that way, and the figures that name no direction are of the mean.", "Branches are counted from the lowest at each wavevector.", "The phonons' mesh has 507 wavevectors, and a listed mode's share of the heat is that of all its equivalent wavevectors together. The modes nearest Γ also stand for the longer waves that the mesh misses, so their shares, and those of the lowest frequencies, depend on the mesh.", "Tunnelling between branches is in the conductivity, and is left out of the shares of the heat and of the medians.", "An element's sites are numbered in the order in which the structure lists them.", "Wavevectors q are in the reciprocal axes of the conventional cell."], "caution": "The crystal's structure or ground state is in some doubt; see the notes after the results.", "structure": {"cell": {"a": 4.153, "c": 21.88}, "sites": [["Ca", "4e", 0, 0, 0.1595], ["Cu", "2c", "1/3", "2/3", 0.25], ["Zn", "4f", "1/3", "2/3", 0.542], ["As", "2d", "1/3", "2/3", 0.75], ["As", "4f", "1/3", "2/3", 0.0766]], "relaxed_in": "r²SCAN", "starting_structure": "a calculated one, made by putting other elements into a structure from the Materials Project or the Crystallography Open Database and relaxing it with the learned potential PET-OMat"}, "values": {"conductivity_W_per_m_K": 3.8, "conductivity_by_axis_W_per_m_K": {"a": 4.7, "b": 4.7, "c": 2.1}, "isotopically_pure_conductivity_W_per_m_K": 3.9, "conductivity_in_100_nm_grains_W_per_m_K": 2.6, "conductivity_by_axis_within_one_100_nm_grain_W_per_m_K": {"a": 3.3, "b": 3.3, "c": 1.3}, "frequency_below_which_heat_is_carried_in_100_nm_grains_cm-1": {"50%": 69, "90%": 137}, "percent_of_heat_by_the_lowest_three_branches_in_100_nm_grains": 32, "lattice_thermal_diffusivity_mm2_per_s": 2.0, "isochoric_heat_capacity_MJ_per_m3_K": 1.93, "heat_carriers": {"median_free_path_nm": 30, "median_speed_km_per_s": 2.5, "median_lifetime_ps": 12, "percent_of_heat_capacity_that_carries_half_the_heat": 0.98}, "heat_carriers_along_the_best_direction": {"median_speed_km_per_s": 2.0, "median_lifetime_ps": 8.8, "percent_of_heat_capacity_that_carries_half_the_heat": 0.79}, "heat_carriers_along_the_worst_direction": {"median_speed_km_per_s": 2.0, "median_lifetime_ps": 24, "percent_of_heat_capacity_that_carries_half_the_heat": 0.21}, "frequency_below_which_heat_is_carried_cm-1": {"50%": 54, "90%": 115}, "percent_of_heat_by_frequency_cm-1": {"0 to 20": 4, "20 to 40": 29, "40 to 60": 22, "60 to 80": 15, "80 to 100": 12, "100 to 120": 7, "120 to 140": 3, "140 to 160": 1, "160 to 180": 2, "over 180": 3}, "percent_of_heat_by_branch": {"1": 12, "2": 16, "3": 15, "4": 6, "5": 10, "6": 5, "7 to 48": 36}, "modes_that_carry_the_most_heat": [{"branch": 3, "at": "q = (1/13, 0, 0)", "equivalent_wavevectors": 6, "frequency_cm-1": 38, "speed_km_per_s": 5.1, "lifetime_ps": 35, "percent_of_heat": 7.6}, {"branch": 5, "at": "q = (1/13, 0, 1/3)", "equivalent_wavevectors": 12, "frequency_cm-1": 42, "speed_km_per_s": 4.8, "lifetime_ps": 20, "percent_of_heat": 6.2}, {"branch": 2, "at": "q = (1/13, 0, 0)", "equivalent_wavevectors": 6, "frequency_cm-1": 22, "speed_km_per_s": 3.0, "lifetime_ps": 58, "percent_of_heat": 4.3}, {"branch": 1, "at": "q = (1/13, 0, 1/3)", "equivalent_wavevectors": 12, "frequency_cm-1": 25, "speed_km_per_s": 2.7, "lifetime_ps": 40, "percent_of_heat": 4.0}, {"branch": 2, "at": "q = (1/13, 0, 1/3)", "equivalent_wavevectors": 12, "frequency_cm-1": 26, "speed_km_per_s": 2.9, "lifetime_ps": 36, "percent_of_heat": 3.9}, {"branch": 3, "at": "q = (0, 0, 1/3)", "equivalent_wavevectors": 2, "frequency_cm-1": 23, "speed_km_per_s": 4.5, "lifetime_ps": 58, "percent_of_heat": 2.4}, {"branch": 1, "at": "q = (1/13, 0, 0)", "equivalent_wavevectors": 6, "frequency_cm-1": 19, "speed_km_per_s": 2.6, "lifetime_ps": 38, "percent_of_heat": 2.2}, {"branch": 7, "at": "q = (1/13, 0, 1/3)", "equivalent_wavevectors": 12, "frequency_cm-1": 54, "speed_km_per_s": 3.8, "lifetime_ps": 15, "percent_of_heat": 2.0}], "heat_capacity_weighted_anharmonic_linewidth_percent_of_frequency": 1.7, "cubic_forces_at_classical_thermal_displacements_percent_of_harmonic": 24, "four_phonon_percent_of_heat_carrying_phonons_scattering": 7, "tunnelling_percent_of_conductivity": 5}, "ground_state": {"method": "r²SCAN", "program": "dft", "energy_above_hull_meV_per_atom": 0, "magnetic_order": "none"}, "notes_on_the_results": {"notes": ["The conductivity would be 8% higher without four-phonon scattering, and 1% lower in the relaxation-time approximation.", "Our own correction for the longest sound waves, which phono3py's mesh samples poorly, gives 13% of the conductivity.", "The grains' walls are taken to scatter every phonon. The conductivity in grains includes 0.18 W/(m K) of tunnelling, which was calculated again with the walls' scattering added to the modes' widths. The values by axis within one grain include tunnelling.", "Tunnelling isn't calculated again for the mean values without four-phonon scattering and with one isotope of each element, but is held at 0.18 W/(m K).", "By the fitted force constants, the lowest optical mode at Γ is 33 cm⁻¹, moving the atoms mostly perpendicular to c, with 45% of its kinetic energy on As (23% on As2 and 22% on As1), 19% on Cu, 18% on Ca and 17% on Zn; and the lowest mode of the waves that double the cell, at A, is 19 cm⁻¹, moving the atoms mostly perpendicular to c, with 45% of its kinetic energy on As (30% on As2 and 15% on As1), 26% on Zn, 16% on Ca and 13% on Cu. Under 40 cm⁻¹ the fit can be off by tens of cm⁻¹, and can hide a weak instability. A mode can be low because its atoms are heavy, so these shares needn't show which atom is held most loosely.", "A separate calculation of its harmonic spectrum, by frozen waves, found no imaginary mode at its own wavevectors.", "The remaining notes are on the crystal's structure and ground state.", "In r²SCAN, a gap as narrow as this crystal's is often half the real one, or less."]}, "run_times": {"this_property": ["Drawing of randomly displaced supercells: 1 s on 4 vCPUs (AMD EPYC).", "r²SCAN single point, 58 runs: from 38 s (48 atoms, 32 k-points) to 3.2 min (80 atoms, 36 k-points) on 16 vCPUs (AMD EPYC), summing to 78 min.", "r²SCAN DFPT permittivity and Born charges with their ground state (16 atoms, 162 k-points, 392-point k-mesh for the density and further k-points of its own for the field's response): 2.4 min on 16 vCPUs (AMD EPYC).", "phono3py and FourPhonon, phonon Boltzmann transport with three-phonon scattering and randomly sampled four-phonon processes, after a fit of force constants to given forces (16 atoms, 507 three-phonon q-points): 3.5 min on 16 vCPUs (AMD EPYC).", "Together these used 22 vCPU-hours."]}}